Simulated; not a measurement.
{"formula": "Na2LaNdSe4", "space_group": "P2/m", "property": "electric field gradients and quadrupole couplings", "method": {"name": "r²SCAN+rVV10", "program": "our DFT code", "known_error": "In our tests on 74 crystals, 83 quadrupole couplings of various elements lay typically 10% from the measured ones, and within 25% four times in five, though small ones can be far off."}, "notes": ["The gradients are for atoms at rest. Vzz is the tensor's principal value of largest size. A coupling is the size of eQVzz/h, for the isotope's tabulated quadrupole moment Q (Stone, IAEA, INDC(NDS)-0833, 2021). A site's number counts its element's sites in the structure's order.", "Any hyperfine field from the 4f moments of Nd is left out.", "The remaining notes are on the crystal's structure and ground state.", "Nd is calculated as trivalent, with its 4f electrons held in the core, so their moment and levels are left out. Its PAW file is pslibrary's, regenerated with an added f projector that was set by agreement with VASP.", "The gap in r²SCAN+rVV10 is usually too narrow, but the 4f levels that are left out, above all Pr's and Tb's, can really lie inside a wide gap, and make the real one narrower still."], "values": {"sites": {"Na1": {"Vzz_1e21_V_per_m2": 0.037, "asymmetry": 0.12, "Vzz_axis": "along a", "isotope": "23Na", "quadrupole_coupling_size_MHz": 0.092, "highest_NQR_line_MHz": 0.046}, "Na2": {"Vzz_1e21_V_per_m2": 0.018, "asymmetry": 0.55, "Vzz_axis": "at 45° to its shortest bond (to Se)", "isotope": "23Na", "quadrupole_coupling_size_MHz": 0.046, "highest_NQR_line_MHz": 0.024}, "La": {"Vzz_1e21_V_per_m2": 2.9, "asymmetry": 0.07, "isotope": "139La", "quadrupole_coupling_size_MHz": 14.5, "highest_NQR_line_MHz": 3.1}, "Nd": {"Vzz_1e21_V_per_m2": null}, "Se1": {"Vzz_1e21_V_per_m2": 1.67, "asymmetry": 0.35}, "Se2": {"Vzz_1e21_V_per_m2": -1.71, "asymmetry": 0.49}}}, "structure": {"cell": {"a": 7.295, "b": 4.298, "c": 7.447, "beta": 109.89}, "sites": [["Na", "1a", 0, 0, 0], ["Na", "1f", 0, 0.5, 0.5], ["La", "1e", 0.5, 0.5, 0], ["Nd", "1g", 0.5, 0, 0.5], ["Se", "2m", 0.258, 0, 0.7488], ["Se", "2n", 0.2593, 0.5, 0.2567]], "relaxed_in": "r²SCAN+rVV10", "starting_structure": "a calculated one from the Alexandria database"}, "ground_state": {"method": "r²SCAN+rVV10", "program": "our DFT code", "energy_above_hull_meV_per_atom": 1, "magnetic_order_without_4f_moments": "none"}, "notes_on_the_results": {"notes": ["In 10²¹ V/m², Vzz comes out as +2.31 (asymmetry 0.10) at Nd. That isn't given as a value, since the 4f electrons are frozen as a round shell, which leaves out their own gradient."]}, "run_times": {"this_property": ["Our DFT code, r²SCAN+rVV10 single point with electric field gradients (8 atoms, 168 k-points): 29 s on 4 vCPUs (Intel Xeon)."]}}